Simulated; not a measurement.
{"formula": "BaCu2Te2", "space_group": "I4/mmm", "property": "phonon spectrum", "method": {"name": "harmonic phonons by finite displacements in r²SCAN+rVV10", "program": "Our DFT code for the forces and phonopy 4.13 for the interpolation, with our own scripts for the force constants and sums", "known_error": "In our tests of r²SCAN, 11 of 136 crystals with a measured structure had an imaginary mode, and in 7 crystals whose lowest mode was at 20i to 73i cm⁻¹, VASP's lay within 9 cm⁻¹ of it."}, "notes": ["The force constants are from frozen waves at 4 distinct wavevectors, on a superlattice that is at least 8 Å across.", "The LO–TO splitting is from Born charges and ε∞ found by perturbation theory in our DFT code with r²SCAN.", "The optical frequencies at Γ are without the shift of the longitudinal modes.", "The zone's boundary is listed only where a wave doubles the cell.", "The dispersion's lines are in the reciprocal axes of the conventional cell, and run from Γ up to the wave that doubles the primitive cell. A point with * is interpolated, which is least sure for the lowest branches, and can make a real mode imaginary. At ζ = 0 the longitudinal modes have their shift for that direction. On a superlattice under 10 Å across, a low mode with * can be off by half or more, as one was in our test of HfVGe.", "A negative frequency is an imaginary one.", "Wavevectors q are in the reciprocal axes of the conventional cell.", "The values leave out spin–orbit coupling.", "The remaining notes are on the crystal's structure and ground state.", "The ground state's two gaps alone don't show whether spin–orbit coupling has inverted the bands.", "r²SCAN+rVV10 puts Cu's and Ag's filled d levels too high, so such a compound's gap is typically 0.6 to 1.1 eV too narrow, and can close.", "With spin–orbit coupling a gap in r²SCAN+rVV10 is usually too narrow, unless the bands are inverted, so it needn't be nearer the real one than the gap without."], "caution": "Some of these results are doubtful; see the notes after them.", "structure": {"cell": {"a": 4.248, "c": 14.054}, "sites": [["Ba", "2a", 0, 0, 0], ["Cu", "4d", 0, 0.5, 0.25], ["Te", "4e", 0, 0, 0.3623]], "relaxed_in": "r²SCAN+rVV10", "starting_structure": "a calculated one from the Open Quantum Materials Database"}, "values": {"has_imaginary_modes": true, "most_imaginary_frequency_cm-1": -30, "most_imaginary_at": "q = (0, 0, 1)", "highest_frequency_cm-1": 154, "optical_frequencies_at_gamma_cm-1": [-10, -10, 71, 71, 75, 108, 117, 117, 136, 136, 136, 143], "highest_longitudinal_frequency_at_gamma_cm-1": 150, "frequencies_at_zone_boundary_cm-1": {"q = (0, 0, 1)": [-30, -30, 37, 37, 66, 66, 71, 78, 106, 115, 115, 137, 137, 142, 151], "q = (1/2, 1/2, 0)": [19, 39, 44, 49, 57, 86, 97, 97, 98, 134, 138, 142, 144, 146, 154], "q = (1/2, 0, 1/2)": [23, 30, 30, 53, 55, 58, 82, 84, 108, 125, 129, 141, 143, 146, 149]}, "dispersion_cm-1": {"(ζ, 0, 0)": {"ζ = 0": [-10, -10, 0, 0, 0, 71, 75, 80, 108, 117, 136, 136, 136, 143, 144], "ζ = 1/4*": [7, 23, 24, 49, 57, 65, 66, 80, 102, 121, 133, 137, 142, 145, 147], "ζ = 1/2*": [22, 28, 30, 53, 57, 58, 81, 84, 109, 125, 129, 141, 143, 145, 150], "ζ = 3/4*": [-17, 31, 33, 46, 57, 63, 76, 96, 97, 118, 132, 135, 135, 140, 151], "ζ = 1": [-30, -30, 37, 37, 66, 66, 71, 78, 106, 115, 115, 137, 137, 142, 151]}, "(ζ, ζ, 0)": {"ζ = 0": [-10, -10, 0, 0, 0, 71, 75, 80, 108, 117, 136, 136, 136, 143, 144], "ζ = 1/8*": [-18, 25, 31, 34, 40, 67, 75, 77, 100, 127, 135, 136, 139, 141, 145], "ζ = 1/4*": [-10, 42, 42, 47, 57, 67, 83, 87, 95, 134, 134, 138, 138, 143, 148], "ζ = 3/8*": [21, 36, 37, 48, 59, 89, 93, 93, 96, 134, 134, 140, 144, 144, 152], "ζ = 1/2": [19, 39, 44, 49, 57, 86, 97, 97, 98, 134, 138, 142, 144, 146, 154]}, "(0, 0, ζ)": {"ζ = 0": [-10, -10, 0, 0, 0, 71, 71, 102, 108, 117, 117, 136, 136, 143, 150], "ζ = 1/4*": [-20, -20, 19, 19, 21, 71, 71, 100, 108, 117, 117, 136, 136, 143, 150], "ζ = 1/2*": [-26, -26, 29, 29, 41, 69, 69, 95, 107, 116, 116, 137, 137, 142, 151], "ζ = 3/4*": [-29, -29, 35, 35, 59, 67, 67, 87, 107, 115, 115, 137, 137, 142, 151], "ζ = 1": [-30, -30, 37, 37, 66, 66, 71, 78, 106, 115, 115, 137, 137, 142, 151]}}, "density_of_states": {"bin_width_cm-1": 10, "percent_of_modes": [1, 2, 6, 8, 6, 8, 5, 6, 6, 7, 3, 1, 5, 15, 15, 4], "percent_imaginary": 1.7}, "mean_frequency_cm-1": null, "zero_point_energy_meV_per_atom": null, "vibrational_entropy_J_per_K_mol_atoms": null, "isochoric_heat_capacity_J_per_K_mol_atoms": null}, "ground_state": {"method": "r²SCAN+rVV10", "program": "our DFT code", "energy_above_hull_meV_per_atom": 66, "magnetic_order": "none"}, "notes_on_the_results": {"notes": ["There are imaginary modes at 2 of the 4 wavevectors that were calculated. The lowest calculated mode is 30i cm⁻¹ at the zone-boundary point q = (0, 0, 1). It has 45% of its kinetic energy on Cu, 39% on Te and 15% on Ba, and moves the atoms mostly perpendicular to c. Cu moves furthest. So the crystal would distort at 0 K, unless zero-point motion prevents it. Heat can make such a structure stable, which harmonic phonons can't show.", "The sums over the modes don't count as values, since they need every mode to be real. With every imaginary mode, which is 1.7% of all, taken as a real one of the same size, the sums over the zone give a mean frequency of 91 cm⁻¹, a zero-point energy of 16.9 meV per atom, and at 298 K an entropy of 50.2 and a heat capacity of 24.5 J/(K·mol of atoms).", "The remaining notes are on the crystal's structure and ground state.", "Another structure of this formula, one from the Materials Project in space group Pnma, lies 49 meV per atom below the crystal."]}, "run_times": {"this_property": ["Our DFT code, r²SCAN+rVV10 single point (5 atoms, 512 k-points): 22 s on 4 vCPUs (Intel Xeon).", "Our DFT code, r²SCAN+rVV10 single point, 17 runs: from 16 s to 37 s (both of those: 10 atoms, 256 k-points) on 16 vCPUs, summing to 7.5 min.", "Our DFT code, r²SCAN DFPT permittivity and Born charges with their ground state (5 atoms, 288 k-points, further k-points of its own for the field's response): 71 s on 16 vCPUs (Intel Xeon).", "phonopy, phonon spectrum and thermal properties from given force constants (5 atoms): 2 s on 4 vCPUs (AMD EPYC).", "phonopy, phonon density of states from given force constants (5 atoms): 2 s on 4 vCPUs (AMD EPYC).", "phonopy, phonon dispersion from given force constants (5 atoms): 1 s on 4 vCPUs (AMD EPYC).", "Together these used 2.4 vCPU-hours."]}}